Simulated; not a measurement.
{"formula": "Sc2MoO6", "space_group": "P4_2/mnm", "property": "dielectric response", "method": {"name": "r²SCAN perturbation theory, at 0 K", "program": "dft", "known_error": "In our tests against measurements, in r²SCAN, electronic permittivities over 5, in transition metals' compounds, were typically 16% too high (12 crystals), and static ones over 40 were from 6 to 130% too high, the largest worst (8, mostly measured at room temperature)."}, "notes": ["The indices and the reflectance, at normal incidence, hold well below the gap and above the vibrations, and the polarisability is by Clausius and Mossotti's relation. A single permittivity is a mean over directions, and the single index and the reflectance follow from the mean electronic permittivity. The principal indices are listed lowest first, and the birefringence is their spread.", "Tensors have x along a and y in the plane of a and b, and a Born tensor is that of the atom at its site's listed position, with a row for each direction of the field. An element's sites are numbered in the structure's order.", "The listed frequencies are harmonic, at Γ and transverse, with each degenerate set given once. Stability away from Γ wasn't calculated.", "The remaining notes are on the crystal's structure and ground state.", "The gap in r²SCAN is typically 20 to 30% too narrow, by our tests."], "structure": {"cell": {"a": 4.752, "c": 9.309}, "sites": [["Sc", "4e", 0, 0, 0.3333], ["Mo", "2a", 0, 0, 0], ["O", "4f", 0.2875, 0.2875, 0], ["O", "8j", 0.3101, 0.3101, 0.3472]], "relaxed_in": "r²SCAN", "starting_structure": "a calculated one from the Alexandria database"}, "values": {"static_permittivity": 52.4, "electronic_permittivity": 5.66, "ionic_permittivity": 46.8, "refractive_index": 2.38, "principal_refractive_indices": [2.346, 2.346, 2.442], "birefringence": 0.096, "reflectance_below_the_gap": 0.166, "electronic_polarisability_Å3_per_formula_unit": 15.3, "static_permittivity_tensor": [[57.0, 0, 0], [0, 57.0, 0], [0, 0, 43.3]], "electronic_permittivity_tensor": [[5.5, 0, 0], [0, 5.5, 0], [0, 0, 5.96]], "born_charges_e": [{"site": "Sc", "mean": 4.64, "tensor": [[4.45, 0.56, 0], [0.56, 4.45, 0], [0, 0, 5.02]]}, {"site": "Mo", "mean": 8.18, "tensor": [[7.83, 0.85, 0], [0.85, 7.83, 0], [0, 0, 8.9]]}, {"site": "O1", "mean": -2.98, "tensor": [[-3.35, -2.06, 0], [-2.06, -3.35, 0], [0, 0, -2.24]]}, {"site": "O2", "mean": -2.88, "tensor": [[-2.51, -1.22, -0.85], [-1.22, -2.51, -0.85], [-0.66, -0.66, -3.61]]}], "infrared_active_frequencies_cm-1": [42, 175, 256, 264, 297, 360, 371, 407, 475, 476, 501, 667], "permittivity_that_each_adds": [9.92, 12.6, 6.94, 12.0, 1.21, 0.54, 0.33, 0.84, 0.06, 0.39, 1.93, 0.11], "other_optical_frequencies_cm-1": [124, 140, 153, 183, 211, 242, 277, 283, 304, 331, 358, 393, 393, 398, 422, 443, 505, 546, 550, 551, 584, 655, 761, 812, 831], "highest_polar_longitudinal_frequency_cm-1": 789}, "ground_state": {"method": "r²SCAN", "program": "dft", "energy_above_hull_meV_per_atom": 50, "magnetic_order": "none"}, "notes_on_the_results": {"notes": ["Of the 46.8 that the ions add to the mean permittivity, 12.6 comes from the vibration at 175 cm⁻¹ (kinetic energy 75% O and 19% Sc), 12.0 from that at 264 cm⁻¹ (60% O and 37% Sc) and 9.92 from that at 42 cm⁻¹ (56% Mo and 43% Sc). The polar vibrations' mean frequency, weighted by what each adds and taken over inverse squares, is 87 cm⁻¹.", "The lowest optical vibration's kinetic energy is 56% Mo and 43% Sc, and the highest one's 98% O.", "The structure's symmetry forbids piezoelectricity."]}, "run_times": {"this_property": ["r²SCAN DFPT Γ-point phonons, permittivity and Born charges with their ground state (18 atoms, 64 k-points, further k-points of its own for the field's response): 1.7 min on 4 vCPUs (Intel Xeon 6975P-C).", "r²SCAN DFPT Γ-point phonons with their ground state (18 atoms, 294 k-points): 54 s on 16 vCPUs (AMD EPYC).", "Together these used 21 vCPU-minutes."]}}